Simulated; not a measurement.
{"formula": "CaGa2O4", "space_group": "Pnma", "property": "relaxed structure and formation energy", "method": {"name": "r²SCAN", "program": "dft", "known_error": "On oxides and halides in our tests, it missed measured formation enthalpies by 0.07 eV per atom and volumes by 1% on average. Its competing phases and elements may have used one too. Put on one zero, their energies agreed within 0.13 meV per atom in nine of ten, but about one magnetic run in fifty ended in another state."}, "notes": ["A learned potential took the relaxation's first steps, and DFT finished it. No distortion of lower symmetry was looked for, except any that an order of spins or orbitals brings, so the crystal may be unstable against one.", "The hull is built from a list of measured and predicted phases of these elements, in the same method. Most of those were relaxed by a learned potential and then loosely by DFT, which in a few left the potential's cell as it was.", "A label such as Ga1 counts that element's sites, in the structure's order.", "The formation energy is relative to fcc Ca, α-Ga and O₂ molecules.", "A real form can lie above another if it is made at high pressure or temperature. DFT can also misrank two forms, as r²SCAN puts rutile above anatase, and hcp Co above bcc.", "The gap in r²SCAN is typically 20 to 30% too narrow, by our tests."], "structure": {"cell": {"a": 9.115, "b": 2.984, "c": 10.565}, "sites": [["Ca", "4c", 0.2426, 0.25, 0.1547], ["Ga", "4c", 0.0645, 0.25, 0.3885], ["Ga", "4c", 0.0821, 0.25, 0.8959], ["O", "4c", 0.0818, 0.25, 0.5721], ["O", "4c", 0.2958, 0.25, 0.8394], ["O", "4c", 0.3824, 0.25, 0.5222], ["O", "4c", 0.4732, 0.25, 0.2836]], "relaxed_in": "r²SCAN", "before_relaxation": {"source": "a calculated one from the Materials Project", "space_group": "Pnma", "cell": {"a": 9.239, "b": 3.031, "c": 10.698}, "sites": [["Ca", "4c", 0.2428, 0.25, 0.1542], ["Ga", "4c", 0.0647, 0.25, 0.3885], ["Ga", "4c", 0.0819, 0.25, 0.8956], ["O", "4c", 0.0823, 0.25, 0.5721], ["O", "4c", 0.2959, 0.25, 0.8381], ["O", "4c", 0.3822, 0.25, 0.5228], ["O", "4c", 0.4725, 0.25, 0.2836]]}}, "values": {"formation_energy_eV_per_atom": -2.451, "energy_above_hull_meV_per_atom": 8, "cohesive_energy_eV_per_atom": 5.18, "band_gap_eV": 4.06, "gap_is_direct": false, "least_direct_gap_eV": 4.14, "density_g_per_cm3": 5.63, "volume_Å3_per_atom": 10.26, "magnetic_order": "none", "dimensions_of_bonding": 3, "is_polar": false, "nearest_neighbours_Å": {"Ga–O": 1.95, "Ca–O": 2.34}, "neighbours": {"Ca": "8 O at 2.34 to 2.54 Å", "Ga1 and Ga2": "6 O at 1.95 to 2.04 Å [GaO₆ octahedron, angles 81 to 102°]", "O1, O2 and O3": "3 Ga at 1.95 to 2.04 Å and 2 Ca at 2.34 to 2.48 Å", "O4": "3 Ga (2 at 1.97 and 1 at 2.00 Å) and 2 Ca at 2.50 and 2.54 Å"}, "shortest_distances_of_other_pairs_Å": {"Ca–Ga": 2.96, "Ca–Ca": 2.98, "Ga–Ga": 2.98}, "lowest_mixture_of_other_formulas": [{"formula": "Ca3Ga4O9", "space_group": "Cmm2", "share_of_atoms": 0.571, "formation_energy_eV_per_atom": -2.57, "structure_is_from": "the Materials Project"}, {"formula": "CaGa4O7", "space_group": "C2/c", "share_of_atoms": 0.429, "formation_energy_eV_per_atom": -2.306, "structure_is_from": "the Materials Project"}], "energy_above_that_mixture_meV_per_atom": 6}, "measured": ["Measured on CaGa2O4 (P21/c): volume 13.29 Å³/atom (diffraction)."], "notes_on_the_results": {"notes": ["Through its 8 O, Ca shares faces with 2 Ca and 2 Ga, edges with 5 Ga, and corners with 2 Ca and 8 Ga. Through its 6 O, Ga1 shares faces with 2 Ca, edges with 4 Ga, and corners with 6 Ca and 4 Ga (Ga–O–Ga 122 to 131°). Through its 6 O, Ga2 shares edges with 5 Ca and 4 Ga, and corners with 2 Ca and 4 Ga (Ga–O–Ga 122 to 131°).", "The crystal lies 8 meV per atom above another structure of this formula, a measured one (COD 2002270) in space group Pna2_1. That structure has a formation energy of −2.459 eV per atom and 13.0 Å³ per atom, and is listed with 56 atoms in its primitive cell. On its own mesh of k-points, that structure's gap is 3.8 eV in r²SCAN.", "The relaxed crystal is itself among the listed phases, one from the Materials Project, and the Materials Project or the COD lists a sample in its space group.", "No moments survive from a start with parallel spins.", "The band gap is indirect, from a point near k = (0.5, 0.15, 0.5) to Γ. The least direct gap lies at Γ. Here k is in the reciprocal axes of the conventional cell."]}, "run_times": {"relaxation_and_ground_state": ["r²SCAN single point, 2 runs (28 atoms): 18 s (40 k-points, spin-polarised) and 20 s (132 k-points) on 4 vCPUs (AMD EPYC 9R45).", "r²SCAN relaxation (28 atoms, 40 k-points, 4 steps): 24 s on 4 vCPUs (Intel Xeon 6975P-C).", "r²SCAN single point with band energies, 2 runs (28 atoms, 40 k-points): 13 s (bands at 11 k-points) and 36 s (bands at 75 k-points) on 4 vCPUs.", "Together these used 7.4 vCPU-minutes."]}}